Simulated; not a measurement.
{"formula": "Ca2Ni3IrGe4", "space_group": "P-4m2", "property": "relaxed structure and formation energy", "method": {"name": "r²SCAN", "program": "dft", "known_error": "On alloys and other crystals with few anions or none in our tests, it missed measured formation enthalpies by 0.05 eV per atom and volumes by 1.5% on average. Its competing phases and elements may have used any of our builds. Put on one zero, their energies agreed within 0.13 meV per atom in nine of ten, but about one magnetic run in fifty ended in another state."}, "notes": ["A learned potential took the relaxation's first steps, and DFT finished it. No distortion of lower symmetry was looked for, except any that an order of spins or orbitals brings, so the crystal may be unstable against one.", "The values with spin–orbit coupling rest on a further run, with no atom moved. All the others leave it out.", "The hull is built from a list of measured and predicted phases of these elements, in the same method. Most of those were relaxed by a learned potential and then loosely by DFT, which in a few left the potential's cell as it was.", "In our tests the cohesive energies of 22 transition metals missed by 0.4 eV per atom on average, and a compound carries its elements' errors in proportion.", "The states at the Fermi level are averaged over about 0.1 eV.", "A label such as Ni1 counts that element's sites, in the structure's order.", "The formation energy is relative to fcc Ca, ferromagnetic fcc Ni, fcc Ir and diamond Ge.", "Our list of phases has no other structure of this formula, so none was compared."], "structure": {"cell": {"a": 4.029, "c": 10.087}, "sites": [["Ca", "2g", 0, 0.5, 0.2574], ["Ni", "1a", 0, 0, 0], ["Ni", "2g", 0, 0.5, 0.6268], ["Ir", "1b", 0.5, 0.5, 0], ["Ge", "1c", 0.5, 0.5, 0.5], ["Ge", "1d", 0, 0, 0.5], ["Ge", "2g", 0, 0.5, 0.8621]], "relaxed_in": "r²SCAN", "before_relaxation": {"source": "a calculated one from the Alexandria database", "space_group": "P-4m2", "cell": {"a": 4.063, "c": 10.221}, "sites": [["Ca", "2g", 0, 0.5, 0.2573], ["Ni", "1a", 0, 0, 0], ["Ni", "2g", 0, 0.5, 0.6289], ["Ir", "1b", 0.5, 0.5, 0], ["Ge", "1c", 0.5, 0.5, 0.5], ["Ge", "1d", 0, 0, 0.5], ["Ge", "2g", 0, 0.5, 0.8627]]}}, "values": {"formation_energy_eV_per_atom": -0.589, "energy_above_hull_meV_per_atom": 13, "cohesive_energy_eV_per_atom": 4.67, "band_gap_eV": 0.0, "states_at_fermi_level_per_eV_per_atom": 0.38, "unenhanced_sommerfeld_coefficient_mJ_per_K2_per_mol_of_atoms": 0.9, "density_g_per_cm3": 7.5, "volume_Å3_per_atom": 16.37, "magnetic_order": "none", "formation_energy_with_spin_orbit_eV_per_atom": -0.585, "band_gap_with_spin_orbit_eV": 0.0, "states_at_fermi_level_with_spin_orbit_per_eV_per_atom": 0.38, "dimensions_of_bonding": 3, "is_polar": false, "nearest_neighbours_Å": {"Ni–Ge": 2.37, "Ir–Ge": 2.45, "Ca–Ni": 3.08}, "neighbours": {"Ca": "6 Ni (4 at 3.08 and 2 at 3.29 Å), 8 Ge (4 at 3.09 and 4 at 3.17 Å) and 2 Ir at 3.29 Å", "Ni1": "4 Ge at 2.45 Å, 4 Ir at 2.85 Å and 4 Ca at 3.29 Å", "Ni2": "5 Ge (1 at 2.37 and 4 at 2.39 Å) and 4 Ca at 3.08 Å", "Ir": "4 Ge at 2.45 Å, 4 Ni at 2.85 Å and 4 Ca at 3.29 Å", "Ge1 and Ge2": "4 Ni at 2.39 Å, 4 Ge at 2.85 Å and 4 Ca at 3.17 Å [distorted cuboctahedron]", "Ge3": "3 Ni (1 at 2.37 and 2 at 2.45 Å), 2 Ir at 2.45 Å and 4 Ca at 3.09 Å"}, "shortest_distances_of_other_pairs_Å": {"Ni–Ni": 3.83}, "lowest_mixture_of_other_formulas": [{"formula": "CaNi2Ge2", "space_group": "I4/mmm", "share_of_atoms": 0.75, "formation_energy_eV_per_atom": -0.557, "structure_is_from": "the Materials Project"}, {"formula": "CaIr2Ge2", "space_group": "I4/mmm", "share_of_atoms": 0.25, "formation_energy_eV_per_atom": -0.736, "structure_is_from": "the Materials Project"}], "energy_above_that_mixture_meV_per_atom": 13}, "notes_on_the_results": {"notes": ["No lower state came from starting with parallel or opposed spins."]}, "run_times": {"relaxation_and_ground_state": ["The learned potential PET-OMat, first guess at the structure, which DFT may not use (10 atoms): 9 s on 4 vCPUs (AMD EPYC).", "r²SCAN single point, 10 runs: from 18 s (10 atoms, 196 k-points, light settings) to 1.7 min (20 atoms, 98 k-points, spin-polarised, light settings) on 4 vCPUs (Intel Xeon), summing to 8.0 min.", "r²SCAN single point (20 atoms, 128 k-points, spin-polarised, light settings): 50 s on 16 vCPUs (Intel Xeon).", "r²SCAN relaxation, 2 runs (10 atoms): 11 s (576 k-points, 4 steps) and 13 s (256 k-points, 5 steps) on 16 vCPUs.", "r²SCAN single point with band energies (10 atoms, 256 k-points, bands at 148 k-points): 20 s on 16 vCPUs (Intel Xeon).", "r²SCAN single point with density of states (10 atoms, 147 k-points, 1,176-point k-mesh for the density of states): 43 s on 4 vCPUs (Intel Xeon).", "r²SCAN+SOC single point with density of states (10 atoms, 147 k-points, 1,176-point k-mesh for the density of states): 40 s on 16 vCPUs (Intel Xeon).", "Together these used 71 vCPU-minutes."]}}